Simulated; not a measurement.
{"formula": "K2Na2ThO4", "space_group": "C2/m", "property": "electric field gradients and quadrupole couplings", "method": {"name": "r²SCAN", "program": "dft", "known_error": "In our tests on 74 crystals, 83 quadrupole couplings of various elements lay typically 10% from the measured ones, and within 25% four times in five, though small ones can be far off."}, "notes": ["The gradients are for atoms at rest. Vzz is the tensor's principal value of largest size. A coupling is the size of eQVzz/h, for the isotope's tabulated quadrupole moment Q (Stone, IAEA, INDC(NDS)-0833, 2021). A site's number counts its element's sites in the structure's order.", "Spin–orbit coupling is left out, which can move the gradients at and beside Th. In our tests it moved some heavy elements' by next to nothing, and Bi's in Bi₂Se₃ by over half.", "We haven't compared a gradient at Th with measurement, so the known error doesn't cover it.", "The remaining notes are on the crystal's structure and ground state.", "The gap in r²SCAN is typically 20 to 30% too narrow, by our tests.", "With spin–orbit coupling a gap in r²SCAN is usually too narrow, so it needn't be nearer the real one than the gap without."], "caution": "Some of these results are doubtful; see the notes after them.", "values": {"sites": {"K": {"Vzz_1e21_V_per_m2": 3.8, "asymmetry": 0.42, "isotope": "39K", "quadrupole_coupling_size_MHz": 5.54, "highest_NQR_line_MHz": 2.85}, "Na": {"Vzz_1e21_V_per_m2": -1.65, "asymmetry": 0.95, "Vzz_axis": "towards a neighbouring O", "isotope": "23Na", "quadrupole_coupling_size_MHz": 4.16, "highest_NQR_line_MHz": 2.37}, "Th": {"Vzz_1e21_V_per_m2": 47.1, "asymmetry": 0.11, "isotope": "229Th", "quadrupole_coupling_size_MHz": 3543, "highest_NQR_line_MHz": 1061}, "O1": {"Vzz_1e21_V_per_m2": 1.74, "asymmetry": 0.31, "isotope": "17O", "quadrupole_coupling_size_MHz": 1.08, "highest_NQR_line_MHz": 0.318}, "O2": {"Vzz_1e21_V_per_m2": 0.78, "asymmetry": 0.07, "isotope": "17O", "quadrupole_coupling_size_MHz": 0.483, "highest_NQR_line_MHz": 0.145}}}, "structure": {"cell": {"a": 12.641, "b": 3.724, "c": 8.879, "beta": 126.84}, "sites": [["K", "4i", 0.1811, 0, 0.7892], ["Na", "4i", 0.3509, 0, 0.6128], ["Th", "2a", 0, 0, 0], ["O", "4i", 0.2016, 0, 0.2881], ["O", "4i", 0.4376, 0, 0.1013]], "relaxed_in": "r²SCAN", "starting_structure": "a calculated one from the Alexandria database"}, "ground_state": {"method": "r²SCAN", "program": "dft", "energy_above_hull_meV_per_atom": 11, "magnetic_order": "none"}, "notes_on_the_results": {"notes": ["Where the asymmetry is near 1, Vzz's sign and axis say little."]}, "run_times": {"this_property": ["r²SCAN single point with electric field gradients (9 atoms, 240 k-points): 16 s on 4 vCPUs (Intel Xeon)."]}}